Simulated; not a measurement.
{"formula": "WOF4", "space_group": "I4", "property": "point defect", "of": {"defect": "F vacancy"}, "method": {"name": "r²SCAN+rVV10 supercell at one k-point, searched from several starting structures in PBEsol, corrected for its size, and set against HSE06's band edges", "program": "VASP 6.6.1, with our DFT code for the band edges and the permittivity, and pydefect 0.10.1 for the correction", "known_error": "Seven anion vacancies' levels were 0.6 eV from measured ones on average; formation energies were 0.5 eV off for Schottky and Frenkel pairs, nearly all in halides, and a like calculation of neutral oxygen vacancies was 0.8 eV off."}, "notes": ["Charges from +1 to −1 were calculated, in a supercell of 60 atoms whose images lie 9.8 Å apart. There, at one mean-value k-point, away from Γ, VASP relaxed six defect structures with PBEsol, and then, with r²SCAN+rVV10, the best at each charge that the defect held. A relaxation stops, often at its first step in the second functional, once it is predicted to gain under 4 meV more in the first or 8 meV in the second, and that gain is counted. One that runs out of steps may have up to 50 meV left. The size correction (after Kumagai and Oba) uses a static permittivity of 4.0 to 5.6 by axis.", "The remaining notes are on the crystal's structure and ground state.", "In a wide-gap oxide of Ti, V, Nb, Ta, Mo or W, the gap in r²SCAN+rVV10 is typically 0 to 15% below the measured edge of absorption, by our tests.", "With spin–orbit coupling a gap in r²SCAN+rVV10 is usually too narrow, so it needn't be nearer the real one than the gap without."], "values": {"host_band_gap_eV": 6.28, "stable_charges": [1, 0], "transition_levels": [{"charges": "+1/0", "above_valence_band_eV": 4.55, "below_conduction_band_eV": 1.73}], "formation_energy_with_fermi_level_at_valence_band_top_eV": {"+1": -3.06, "0": 1.5, "-1": 8.16}, "formation_energy_with_fermi_level_in_mid_gap_eV": 0.08, "growth_for_these_energies": {"favours_the_defect": "most", "chemical_potentials_from_elements_at_0_K_eV": {"F": -3.42}, "in_equilibrium_with": ["elemental W", "solid WO₂ from the Materials Project"]}, "opposite_growth": {"chemical_potentials_from_elements_at_0_K_eV": {"F": -2.28}, "in_equilibrium_with": ["O₂ gas at 1000 K and 1 bar", "solid WF₆ from the Materials Project"], "adds_to_formation_energy_eV": 1.14}, "unpaired_electrons": {"+1": 0, "0": 1}, "capture_of_a_carrier": {"charge_before": 0, "captures": "hole", "zero_phonon_line_eV": 4.55, "relaxation_energy_eV": 1.25, "mean_phonon_energy_meV": 68, "huang_rhys_factor": 18.3, "classical_barrier_to_nonradiative_capture_eV": 2.18, "emission_peak_if_radiative_eV": 3.3, "emission_width_at_300_K_eV": 0.74}}, "structure": {"cell": {"a": 6.317, "c": 3.955}, "sites": [["W", "2a", 0, 0, 0], ["O", "2a", 0, 0, 0.4346], ["F", "8c", 0.0857, 0.2746, 0.9186]], "relaxed_in": "r²SCAN+rVV10", "starting_structure": "a calculated one from the Materials Project"}, "ground_state": {"method": "r²SCAN+rVV10", "program": "our DFT code", "energy_above_hull_meV_per_atom": 0, "magnetic_order": "none"}, "notes_on_the_results": {"notes": ["Aligned by the mean electrostatic potential, HSE06's valence-band top lies 0.89 eV below r²SCAN+rVV10's, and its conduction-band bottom 0.50 eV above r²SCAN+rVV10's, whose gap is 4.89 eV with the supercell's settings. These values leave out spin–orbit coupling, which narrows the ground state's gap by 0.13 eV. Unless it is said below, a deep level stays put while those edges move, so its depth changes by that edge's shift.", "No negative state was found to be stable in the gap (though the crossing (0/−1) lies only 0.39 eV inside the conduction band).", "At a charge of +1, its nearest W (at first 1.85 Å away) moves about 0.35 Å outwards. At a charge of 0, with one unpaired electron and 79% of the atoms' spin on one W, its nearest W (at first 1.85 Å away) moves about 0.3 Å outwards.", "At a charge of 0 the defect can capture a hole from the valence-band top, which frees 4.55 eV. The atoms then move, by 4.1 amu^½ Å in mass-weighted distance, and give 1.25 eV to phonons, so the emission peaks at 3.30 eV. Of that relaxation, 0.35 eV is the correction for the cell's size, mostly for the ions' polarisation beyond it. The motion and its forces are only those within the cell. By the forces that set off that motion, the phonons' mean energy is 68 meV, and so the Huang–Rhys factor is 18. That makes the band 0.69 eV wide at half its height in the cold, and 0.74 eV at 300 K. The two states' parabolas cross 2.2 eV up, which is the classical barrier to capture without light. Any error in HSE06's gap passes into these energies. Stiff modes rule the phonons' mean energy, so the Huang–Rhys factor is a lower bound. The hole is taken from its band's edge, though by this method it first traps itself in this crystal, by 1.14 eV, which would lower the zero-phonon line by as much. In our tests in GaN, this method's emission peaks were 0.15 to 0.9 eV too low.", "F₂ and O₂ are taken as no richer than at 1000 K and 1 bar, and all else is at 0 K. With the Fermi level less than 3.06 eV above the valence-band top its energy is below zero, so it would form until it had pushed the Fermi level back.", "At a charge of −1, where it isn't stable, the last carriers may be the band's own, which only so small a cell holds near the defect. In such a compound of W, HSE06's gap may be too wide as well as too narrow, and the levels' depths err with it. The edges' error also passes into the formation energies of charged states, and of those with a shallow or localised carrier."]}, "run_times": {"this_property": ["Our DFT code, r²SCAN single point, 2 runs (6 atoms): 5 s (108 k-points) and 9 s (500 k-points) on 4 vCPUs (AMD EPYC).", "Our DFT code, r²SCAN single point with band energies, 3 runs (6 atoms, 108 k-points): from 6 s (bands at 59 k-points) to 10 s (bands at 113 k-points) on 4 vCPUs (AMD EPYC), summing to 22 s.", "Our DFT code, HSE06 single point with band energies (6 atoms, 81 k-points, bands at 5 k-points): 18 s on 16 vCPUs (AMD EPYC).", "Our DFT code, r²SCAN single point with band energies (6 atoms, 360 k-points, bands at 4 k-points): 7 s on 4 vCPUs (AMD EPYC).", "Our DFT code, r²SCAN DFPT Γ-point phonons, permittivity and Born charges with their ground state (6 atoms, 108 k-points, further k-points of its own for the field's response): 46 s on 4 vCPUs (Intel Xeon Platinum 8223CL).", "pydefect, finite-size charge corrections, 7 runs: 2 s each on 4 vCPUs, summing to 14 s.", "Its runs, timed or not, include those on the perfect crystal, and any on an element, but not those behind its hull of competing phases."]}}